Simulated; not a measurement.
{"formula": "MnPd3", "space_group": "Pm-3m", "property": "magnetocrystalline anisotropy and orbital moments", "method": {"name": "r²SCAN with spin–orbit coupling, in the projected form, by second variation, summed by tetrahedra", "program": "dft", "known_error": "On 20 ferromagnetic metals in our tests, given their measured structures and orders, it had the measured easy direction for 16 and the anisotropy constant within a factor of two for 10, but another order can reverse its sign. r²SCAN has no unique form for spins that can tilt. On 60 random magnets with small cells, in the DFT code but with smearing, older PAW data and coarser k-meshes, the spin–orbit part in its multicollinear form, which we trust less, differed from the projected form's by a median of 21%, and had the other sign for 6. In the projected form, second variation came within 10% of self-consistent runs for 56 of the 58 of those that had both."}, "notes": ["These values belong to the calculated collinear order, which may well not be the real one, and another order would have others.", "The anisotropy is for 0 K, and includes the dipolar energy. We haven't tested the orbital moments against measurements.", "The remaining notes are on the crystal's structure and ground state.", "r²SCAN can give a metal moments that are too large, or that the real one lacks, and can choose the wrong order."], "caution": "The crystal's structure or ground state is in some doubt; see the notes after the results.", "structure": {"cell": {"a": 3.901}, "sites": [["Mn", "1a", 0, 0, 0], ["Pd", "3c", 0, 0.5, 0.5]], "relaxed_in": "r²SCAN", "starting_structure": "a calculated one from the Open Quantum Materials Database"}, "values": {"anisotropy_constant_MJ_per_m3": -0.07, "anisotropy_energy_meV_per_magnetic_atom": -0.026, "easy_plane_at_right_angles_to": "c", "direction_is_clear_of_the_k_point_error": false, "orbital_moments_μB": {"spins along c": {"Mn": 0.014, "Pd": 0.013}, "spins along a": {"Mn": 0.014, "Pd": 0.013}}}, "ground_state": {"method": "r²SCAN", "program": "dft", "energy_above_hull_meV_per_atom": 0, "magnetic_order": "antiferromagnetic", "kind_of_order_is_decided_in_this_method": false}, "notes_on_the_results": {"notes": ["In the calculated order, spins are opposed in 1/6 of the Mn–Mn pairs at 3.90 Å and in 1/3 at 5.52 Å. The real crystal's pattern can be another.", "Spin–orbit coupling is added to the collinear state by second variation. In r²SCAN the spin moments within atomic spheres are Mn ±4.18; Pd ±0.21, ±0.17 and 0.00 μB.", "The spins come out lying in the plane at right angles to c. Along c they cost 0.0261 meV per magnetic atom more, so K = −0.070 MJ/m³, to within about 0.057 from the k-points and how they are summed. K is too near its error, so which direction is easier isn't settled. The order has less symmetry than the crystal, and this is for the domain whose spins are reversed by the shortest step along c and kept by that along a.", "In meV per magnetic atom, the energy along a less that along c is made of +0.061 from spin–orbit coupling in second variation with smearing, +0.042 from removing the smearing and −0.130 from the dipolar fields between the atoms (without a sample's shape). Half the change in each element's spin–orbit energy is Mn +0.003, Pd +0.057. That splits what two elements cause together equally between them, and would add up to the first part if second order were exact. The shares leave out what removing the smearing adds, so they are at best a rough guide to which element causes the anisotropy.", "Orbital moments are means over a site's atoms, projected on orthogonalised (Löwdin) atomic orbitals, in second variation, and positive where parallel to the atom's spin.", "The dipolar part is summed over the spin density of the run without spin–orbit coupling. It leaves out each atom's field on itself, taking an atom to be all the points that lie nearest to it.", "In its projected form, r²SCAN sees the spin density only along the direction that is being tested, so a tilt of the spins away from that direction has no exchange field.", "The finest k-mesh has 1,600 points. The directions' energies are summed on it by tetrahedra, which have no smearing but converge more slowly with the k-mesh. The density, the spin and orbital moments and the elements' shares have a Gaussian smearing of 0.1 eV. The PAW data and the cutoff, of 528 eV, are the defaults of the DFT code.", "The remaining notes are on the crystal's structure and ground state.", "The magnetic order is undecided, since the lowest states are too close to rank with confidence."]}, "run_times": {"this_property": ["r²SCAN single point (16 atoms, 200 k-points, spin-polarised): 28 s on 8 vCPUs (Intel Xeon).", "NumPy and SciPy, dipolar sum over the spin density: 8 s on 8 vCPUs (Intel Xeon).", "r²SCAN single point with force-theorem magnetic anisotropy, continued from the converged state (16 atoms, 200 k-points, 1,600-point k-mesh for the non-self-consistent bands, spin-polarised): 6.9 min on 8 vCPUs (Intel Xeon).", "Together these used 60 vCPU-minutes."]}}